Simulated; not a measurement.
{"formula": "Mg3TiPt12", "space_group": "P4/mmm", "property": "plasma frequency and Fermi velocity", "method": {"name": "r²SCAN", "program": "The DFT code and BoltzTraP2 26.3.1", "known_error": "In our tests on 28 metals, its plasma frequencies missed the measured ones by 13% in the median and were mostly too high, most of all in the magnets Fe and FeSn, at 1.7 and 2.6 times the measured."}, "notes": ["BoltzTraP2 interpolated the bands from 588 irreducible k-points. The sums over the Fermi surface are at 300 K, without spin–orbit coupling. The plasma frequency is Drude's, unscreened. All electrons are taken to have one mean free path λ, which isn't calculated. Correlations that make electrons heavier are left out."], "structure": {"cell": {"a": 3.924, "c": 15.695}, "sites": [["Mg", "1a", 0, 0, 0], ["Mg", "2g", 0, 0, 0.2495], ["Ti", "1b", 0, 0, 0.5], ["Pt", "1c", 0.5, 0.5, 0], ["Pt", "1d", 0.5, 0.5, 0.5], ["Pt", "2h", 0.5, 0.5, 0.2512], ["Pt", "4i", 0, 0.5, 0.1253], ["Pt", "4i", 0, 0.5, 0.378]], "relaxed_in": "r²SCAN", "starting_structure": "a calculated one from the Alexandria database"}, "values": {"plasma_frequency_eV": 4.57, "rms_fermi_velocity_1e5_m_per_s": 3.96, "resistivity_times_mean_free_path_1e-16_ohm_m2": 10.2, "lowest_plasma_frequency_eV": 3.76, "highest_plasma_frequency_eV": 4.93, "resistivity_times_mean_free_path_along_best_axis_1e-16_ohm_m2": 8.79, "resistivity_times_mean_free_path_along_worst_axis_1e-16_ohm_m2": 14.8}, "ground_state": {"method": "r²SCAN", "program": "dft", "energy_above_hull_meV_per_atom": 3, "magnetic_order": "none"}, "notes_on_the_results": {"notes": ["The plasma frequency is 4.93 eV in the ab plane and 3.76 along c, with a root mean square of 4.57. On their own k-mesh, these sums have 0.77 states per eV and atom at the Fermi level.", "The resistivity times λ is 8.79 × 10⁻¹⁶ Ω m² in the ab plane and 14.8 along c, with a harmonic mean of 10.2."]}, "run_times": {"this_property": ["r²SCAN single point with band energies, 7 runs (16 atoms, 196 k-points): from 7 s (bands at 44 k-points) to 60 s (bands at 320 k-points) on 16 vCPUs, summing to 3.9 min.", "BoltzTraP2, band interpolation and Boltzmann transport, 4 runs (16 atoms, 14 bands): from 5 s (44 irreducible k-points) to 11 s (588 irreducible k-points) on 4 vCPUs (AMD EPYC), summing to 28 s.", "Together these used 65 vCPU-minutes."]}}